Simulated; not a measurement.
{"formula": "FeS2", "space_group": "Pnnm", "property": "vacancy", "of": {"defect": "S vacancy", "charge": 0}, "method": {"name": "r²SCAN supercell, relaxed in a fixed cell", "program": "dft", "known_error": "In 25 pure metals the vacancy's energy was 0.3 eV from the measured one on average and up to 1.1 eV off, and five vacancies other than O's in compounds with a gap were 0.2 to 1.1 eV too low; no alloy or metallic compound was checked, and of magnetic compounds only two oxides, whose O vacancies were 0.3 and 0.9 eV too high."}, "notes": ["It is in a supercell of 72 atoms that repeats every 10.4 Å.", "In the compound the chemical potential of S is at most its element's, and wherever it is lower, the vacancy costs less by as much.", "Only the neutral defect was calculated, though in a crystal with a gap a charged one may cost less.", "The remaining notes are on the crystal's structure and ground state.", "The gap in r²SCAN is typically 20 to 30% too narrow, by our tests."], "values": {"formation_energy_with_its_atom_put_in_its_element_eV": 3.24, "the_same_with_no_atom_moved_eV": 3.57, "element_as": "orthorhombic S₈ (space group Fddd)", "change_of_net_moment_muB": 0.0}, "structure": {"cell": {"a": 4.431, "b": 5.401, "c": 3.379}, "sites": [["Fe", "2a", 0, 0, 0], ["S", "4g", 0.201, 0.3778, 0]], "relaxed_in": "r²SCAN", "starting_structure": "a measured one from the Crystallography Open Database"}, "ground_state": {"method": "r²SCAN", "program": "dft", "energy_above_hull_meV_per_atom": 0, "magnetic_order": "none"}, "notes_on_the_results": {"notes": ["Relaxing moves the nearest atoms: 1 S by 0.27 Å inwards; 3 Fe by 0.06 Å outwards.", "The crystal's gap in r²SCAN is 1.34 eV, and the vacancy leaves 2.0 empty states in it, about 0.7 eV above the valence band, and 2.0 empty states in it, about 1.0 eV above the valence band.", "A learned potential (PET-OMat) gave DFT its first guess, and found no other low minimum by pushing the atoms around this vacancy."]}, "run_times": {"this_property": ["The learned potential PET-OMat, relaxations of a supercell with a vacancy (71 atoms, 1 defect position): 27 s on 16 vCPUs (AMD EPYC).", "r²SCAN relaxation in a fixed cell, 2 runs (9 k-points): 30 s (72 atoms, 4 steps) and 33 s (71 atoms, 5 steps) on 16 vCPUs (AMD EPYC).", "r²SCAN single point, 4 runs (71 atoms): from 25 s (9 k-points) to 78 s (9 k-points, spin-polarised) on 16 vCPUs (AMD EPYC), summing to 3.5 min.", "r²SCAN single point, 2 runs (6 atoms): 5 s (108 k-points) and 6 s (192 k-points) on 4 vCPUs (AMD EPYC).", "Together these used 80 vCPU-minutes.", "Its runs, timed or not, include those on the perfect crystal, but not any shared ones behind its element's energy."]}}